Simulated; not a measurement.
{"formula": "Rb3Na2PuF9", "space_group": "P-3m1", "property": "magnetic ground state among collinear orders", "method": {"name": "r²SCAN+U (U = 1 eV on Pu)", "program": "dft", "known_error": "Our tests don't give its error for the magnetic order of a compound of Np or Pu, and it can choose the wrong order, or give one to a crystal that really has none."}, "notes": ["The moments are spins alone, and a site's is that within a sphere whose radius is about 0.4 of its atom's shortest bond.", "The values with spin–orbit coupling rest on a further run, with no atom moved and the spins started along c. All the others leave it out. A small change in an actinide's spin doesn't show that the coupling matters little.", "The moments on plutonium are the spins alone, without the orbital moment, which opposes the spin and is usually as large or larger. The real moments on plutonium, and their order, may be quite different, or they may vanish."], "caution": "Some of these results are doubtful; see the notes after them.", "structure": {"cell": {"a": 6.184, "c": 8.112}, "sites": [["Rb", "1a", 0, 0, 0], ["Rb", "2d", "1/3", "2/3", 0.248], ["Na", "2d", "1/3", "2/3", 0.8417], ["Pu", "1b", 0, 0, 0.5], ["F", "3e", 0.5, 0, 0], ["F", "6i", 0.1588, 0.8412, 0.6638]], "relaxed_in": "r²SCAN+U (U = 1 eV on Pu)", "starting_structure": "a calculated one from the Alexandria database"}, "values": {"magnetic_order": "ferromagnetic", "kind_of_order_is_decided_in_this_method": false, "net_moment_μB_per_formula_unit": 4.0, "magnetisation_T": 0.17, "site_moments_μB": {"Pu": 3.5}, "with_spin_orbit": {"sizes_of_spin_moments_μB": {"Pu": 3.34}, "net_spin_moment_μB_per_formula_unit": 3.84}, "without_it_on_the_same_k_points": {"sizes_of_spin_moments_μB": {"Pu": 3.5}, "net_spin_moment_μB_per_formula_unit": 4.0}, "list_of_orders": [{"order": "spins opposed in 2/3 of the Pu–Pu pairs at 6.18 Å and none at 8.11 Å", "energy_meV_per_magnetic_atom": -0.2}, {"order": "spins opposed in 2/3 of the Pu–Pu pairs at 6.18 Å and all at 8.11 Å", "energy_meV_per_magnetic_atom": -0.2}, {"order": "spins opposed in none of the Pu–Pu pairs at 6.18 Å and all at 8.11 Å", "energy_meV_per_magnetic_atom": 0.0}, {"order": "parallel spins", "energy_meV_per_magnetic_atom": 0}]}, "ground_state": {"method": "r²SCAN+U", "program": "dft", "energy_above_hull_meV_per_atom": 56}, "notes_on_the_results": {"notes": ["By their coarse meshes of k-points, the list's energies can be several meV off.", "The lowest orders that were compared lie within 1 meV per magnetic atom of each other, so in this method the crystal would order only below about 10 K, if at all, unless other pairs of spins couple more strongly.", "The magnetic order is undecided, since the lowest states are too close to rank with confidence. One of them has opposed spins and no net moment, and the values are for another.", "This is the lowest state found from four collinear starts. The list's distances and energies, per Pu, are from rougher runs with fewer k-points, on the structure relaxed from parallel spins. With the full k-points, and relaxed only where that promised a gain, the best other state lies within 0.1 meV per Pu of it.", "The electrons with a U may settle in several states, and this is the lowest that a search found in this cell."]}}